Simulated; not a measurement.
{"formula": "CsNpBr4", "space_group": "Cmcm", "property": "magnetic ground state among collinear orders", "method": {"name": "r²SCAN+U (U = 1 eV on Np)", "program": "dft", "known_error": "Our tests don't give its error for the magnetic order of a compound of Np or Pu, and it can choose the wrong order, or give one to a crystal that really has none."}, "notes": ["The moments are spins alone, and a site's is that within a sphere whose radius is about 0.4 of its atom's shortest bond.", "The values with spin–orbit coupling rest on a further run, with no atom moved and the spins started along c. All the others leave it out. A small change in an actinide's spin doesn't show that the coupling matters little.", "The moments on neptunium are the spins alone, without the orbital moment, which opposes the spin and is usually as large or larger. The real moments on neptunium, and their order, may be quite different, or they may vanish."], "caution": "Some of these results are doubtful; see the notes after them.", "values": {"magnetic_order": "antiferromagnetic", "kind_of_order_is_decided_in_this_method": true, "net_moment_μB_per_formula_unit": 0.0, "site_moments_μB": {"Np": [3.74, -3.74]}, "with_spin_orbit": {"sizes_of_spin_moments_μB": {"Np": 3.61}}, "without_it_on_the_same_k_points": {"sizes_of_spin_moments_μB": {"Np": 3.74}}, "list_of_orders": [{"order": "spins opposed in half of the Np–Np pairs at 5.89 Å and none at 8.36 Å", "energy_meV_per_magnetic_atom": -0.6}, {"order": "the ground state's order (spins opposed in half of the Np–Np pairs at 5.89 Å and all at 8.36 Å)", "energy_meV_per_magnetic_atom": -0.5}, {"order": "spins opposed in 1/4 of the Np–Np pairs at 5.89 Å and half at 8.36 Å", "energy_meV_per_magnetic_atom": -0.2}, {"order": "spins opposed in none of the Np–Np pairs at 5.89 Å and all at 8.36 Å", "energy_meV_per_magnetic_atom": 0.0}, {"order": "parallel spins", "energy_meV_per_magnetic_atom": 0}, {"order": "spins opposed in all of the Np–Np pairs at 5.89 Å and half at 8.36 Å", "energy_meV_per_magnetic_atom": 0.9}]}, "structure": {"cell": {"a": 5.9, "b": 21.546, "c": 8.342}, "sites": [["Cs", "4c", 0, 0.3345, 0.25], ["Np", "4c", 0, 0.0964, 0.25], ["Br", "4a", 0, 0, 0], ["Br", "4c", 0, 0.5906, 0.25], ["Br", "8f", 0, 0.1864, 0.0046]], "relaxed_in": "r²SCAN+U (U = 1 eV on Np)", "starting_structure": "a calculated one from the Alexandria database"}, "ground_state": {"method": "r²SCAN+U", "program": "dft", "energy_above_hull_meV_per_atom": 52}, "notes_on_the_results": {"notes": ["By their coarse meshes of k-points, the list's energies can be several meV off.", "Spins are opposed in half of the Np–Np pairs at 5.89 Å and in 2/3 at 8.34 Å. The spins form alternating (001) layers, 4.2 Å apart. The pairs that Br bridges at over 140° are Np–Br–Np at 5.89 Å (175 to 180°), half opposed.", "This is the lowest state found from nine collinear starts. The list's distances and energies, per Np, are from rougher runs with fewer k-points, on the structure relaxed from parallel spins. With the full k-points, and relaxed only where that promised a gain, this state lies 0.5 meV per Np below parallel spins. Relaxing this order promised next to no gain, so its structure is the one to which the parallel start relaxed. The order that is lowest in the list has no final run to set against this one, so the pattern of the opposed spins is in doubt. The list leaves out further states, from +1.0 up.", "The electrons with a U may settle in several states, and this is the lowest that a search found in this cell."]}}